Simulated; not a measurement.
{"series": "the step the O vacancy + H₂ → 2 H on its cations, at the O vacancy of amorphous In₂O₃ in a stack of amorphous HfO₂ on amorphous In₂O₃, by its depth at interface 2, amorphous In₂O₃ over amorphous HfO₂", "what_changes": "its depth, and with it the local bonds and strain, which differ from site to site", "about": "These values are gathered from the members' own records, and the series may have further members that aren't given here. A pair of members is compared in the methods that have both. The methods disagree on it if two put it in opposite orders, each by more than any stated margin, and it's otherwise too close to tell if one is within that margin. Signs are counted likewise. A percentage is null where the mean size is within the margin. Agreement between methods doesn't show that they're right.", "quantities": [{"quantity": "the reverse barrier, in eV", "methods_and_checks": ["Plane-wave PAW DFT, with waves that fade out about a cutoff of 510 eV and end at 561, the one k-point (¼, ¼, ¼) and 0.01 eV of Gaussian smearing. A learned potential proposed each route, and r²SCAN and HSE06 each relaxed its ends and its elastic band, unless a member's note says otherwise. The other hybrids are single points on HSE06's path, and the other functionals on r²SCAN's. Each member has its own lowest route, so the partner atoms can differ, as well as what the series changes. A route has a start and an end. Each is this route's own local minimum, with the reactants or the products side by side, and their lowest form can lie well under it. A site alone was relaxed once from the clean stack's structure, with no search for lower forms. Against 10 measured activation energies of H₂'s reaction with dangling bonds and of the H's loss, with zero-point terms, HSE06 was 0.35 eV off on average (16% of their size). That missed our marks, but beat predicting no change between like cases. The others' mean misses were: HISS 0.36 eV (17%), r²SCAN 0.39 eV (18%). At the Si and Ge of a channel, its barriers counted from H₂ in the gas were on average 0.33 eV too low (21%), and its energies to free an H atom 0.48 eV too high (18%). Some of the measured barriers count from H₂ dissolved in the oxide, which could move that first error by 0.1 eV (6%) either way. Those are all in Si, SiGe, SiC or SiO₂, and no other material's, passivant's or step's energy was checked."], "members": [{"member": "at a depth of 0.5 Å (O189, which was bonded to two In and one Hf)", "note": "In HSE06 an atom over 5 Å away moves by over 0.4 Å between the ends, so the energies may include a change in the stack itself. The two paths differ in whether In13–O90, In35–O101, In38–O126, In13–O174, In17–O126, In35–O216 and In46–O225 change, so some of the functionals' spread may come from that.", "HSE06": 0.48, "HISS": 0.68, "r²SCAN": 0.38, "r²SCAN+rVV10": 0.37, "RPBE": 0.25}, {"member": "at a depth of 1.6 Å (O63, which was bonded to four In)", "note": "In HSE06 and r²SCAN an atom over 5 Å away moves by over 0.4 Å between the ends, so the energies may include a change in the stack itself. The two paths differ in whether In32–O80, In37–O53 and Hf138–O215 change, so some of the functionals' spread may come from that.", "HSE06": 0.87, "HISS": 1.08, "r²SCAN": 0.8, "r²SCAN+rVV10": 0.78, "RPBE": 0.58}, {"member": "at a depth of 2.6 Å (O53, which was bonded to four In)", "note": "In HSE06 and r²SCAN an atom over 5 Å away moves by over 0.4 Å between the ends, so the energies may include a change in the stack itself. The two paths differ in whether In2–O79, In16–O74, In49–O223 and In2–O216 change, so some of the functionals' spread may come from that.", "HSE06": 1.26, "HISS": 1.54, "r²SCAN": 1.13, "r²SCAN+rVV10": 1.12, "RPBE": 0.89}, {"member": "at a depth of 6.5 Å (O194, which was bonded to four In)", "note": "The two paths differ in whether In2–O79, In35–O101 and In37–O83 change, so some of the functionals' spread may come from that.", "HSE06": 0.88, "HISS": 1.15, "r²SCAN": 0.77, "r²SCAN+rVV10": 0.75, "RPBE": 0.49}], "agreement": {"margin": 0.05, "all methods": {"on_each_member's_sign": {"agree": 4, "disagree": 0}, "on_each_pair's_order": {"agree": 5, "disagree": 1}}, "HISS against HSE06": {"on_each_member's_sign": {"agree": 4, "disagree": 0}, "on_each_pair's_order": {"agree": 5, "disagree": 0, "too_close_to_tell": 1}, "mean_difference": 0.24, "mean_absolute_difference_as_percent_of_the_mean_size": 27.5, "mean_absolute_difference_in_changes_between_members_as_percent_of_their_mean_size": 12.8}, "r²SCAN against HSE06": {"on_each_member's_sign": {"agree": 4, "disagree": 0}, "on_each_pair's_order": {"agree": 5, "disagree": 0, "too_close_to_tell": 1}, "mean_difference": -0.103, "mean_absolute_difference_as_percent_of_the_mean_size": 11.7, "mean_absolute_difference_in_changes_between_members_as_percent_of_their_mean_size": 8.1}, "r²SCAN+rVV10 against HSE06": {"on_each_member's_sign": {"agree": 4, "disagree": 0}, "on_each_pair's_order": {"agree": 5, "disagree": 0, "too_close_to_tell": 1}, "mean_difference": -0.117, "mean_absolute_difference_as_percent_of_the_mean_size": 13.5, "mean_absolute_difference_in_changes_between_members_as_percent_of_their_mean_size": 7.2}, "RPBE against HSE06": {"on_each_member's_sign": {"agree": 4, "disagree": 0}, "on_each_pair's_order": {"agree": 5, "disagree": 0, "too_close_to_tell": 1}, "mean_difference": -0.32, "mean_absolute_difference_as_percent_of_the_mean_size": 36.7, "mean_absolute_difference_in_changes_between_members_as_percent_of_their_mean_size": 23.8}}}, {"quantity": "the top's height over the separated reactants, with the site neutral, any molecule in the gas and any carrier at the band edge of amorphous In₂O₃, in eV", "methods_and_checks": ["Plane-wave PAW DFT, with waves that fade out about a cutoff of 510 eV and end at 561, the one k-point (¼, ¼, ¼) and 0.01 eV of Gaussian smearing. A learned potential proposed each route, and r²SCAN and HSE06 each relaxed its ends and its elastic band, unless a member's note says otherwise. The other hybrids are single points on HSE06's path, and the other functionals on r²SCAN's. Each member has its own lowest route, so the partner atoms can differ, as well as what the series changes. A route has a start and an end. Each is this route's own local minimum, with the reactants or the products side by side, and their lowest form can lie well under it. A site alone was relaxed once from the clean stack's structure, with no search for lower forms. Against 10 measured activation energies of H₂'s reaction with dangling bonds and of the H's loss, with zero-point terms, HSE06 was 0.35 eV off on average (16% of their size). That missed our marks, but beat predicting no change between like cases. The others' mean misses were: HISS 0.36 eV (17%), r²SCAN 0.39 eV (18%). At the Si and Ge of a channel, its barriers counted from H₂ in the gas were on average 0.33 eV too low (21%), and its energies to free an H atom 0.48 eV too high (18%). Some of the measured barriers count from H₂ dissolved in the oxide, which could move that first error by 0.1 eV (6%) either way. Those are all in Si, SiGe, SiC or SiO₂, and no other material's, passivant's or step's energy was checked."], "members": [{"member": "at a depth of 1.6 Å (O63, which was bonded to four In)", "note": "In HSE06 and r²SCAN an atom over 5 Å away moves by over 0.4 Å between the ends, so the energies may include a change in the stack itself. The two paths differ in whether In32–O80, In37–O53 and Hf138–O215 change, so some of the functionals' spread may come from that.", "HSE06": 1.78, "HISS": 1.62}, {"member": "at a depth of 6.5 Å (O194, which was bonded to four In)", "note": "The two paths differ in whether In2–O79, In35–O101 and In37–O83 change, so some of the functionals' spread may come from that.", "HSE06": 1.58, "HISS": 1.52, "r²SCAN": 1.47, "r²SCAN+rVV10": 1.35, "RPBE": 2.03}], "agreement": {"margin": 0.05, "all methods": {"on_each_member's_sign": {"agree": 2, "disagree": 0}, "on_each_pair's_order": {"agree": 1, "disagree": 0}}, "HISS against HSE06": {"on_each_member's_sign": {"agree": 2, "disagree": 0}, "on_each_pair's_order": {"agree": 1, "disagree": 0}, "mean_difference": -0.11, "mean_absolute_difference_as_percent_of_the_mean_size": 6.5, "mean_absolute_difference_in_changes_between_members_as_percent_of_their_mean_size": 50.0}}}]}